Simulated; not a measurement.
{"formula": "SrCaZnN2", "space_group": "I4mm", "property": "band gap", "method": {"name": "HSE06, without phonons or spin–orbit coupling, but for the values that name the coupling", "program": "dft", "known_error": "In our tests on 150 semiconductors to which it gave 1 to 4 eV, HSE06 missed the measured gap by 0.3 eV on average, and was up to about 1 eV too narrow in ionic ones."}, "notes": ["Coordinates of k are in the reciprocal axes of the conventional cell."], "structure": {"cell": {"a": 3.733, "c": 12.611}, "sites": [["Sr", "2a", 0, 0, 0], ["Ca", "2a", 0, 0, 0.322], ["Zn", "2a", 0, 0, 0.658], ["N", "2a", 0, 0, 0.5134], ["N", "2a", 0, 0, 0.802]], "relaxed_in": "r²SCAN", "starting_structure": "a calculated one from the Open Quantum Materials Database"}, "values": {"band_gap_eV": 1.7, "gap_type": "indirect", "valence_top_at": "zone-boundary point k = (0, 0, 1)", "conduction_bottom_at": "Γ", "least_direct_gap_eV": 1.75, "least_direct_gap_at": "Γ", "band_gap_with_spin_orbit_eV": 1.68}, "ground_state": {"method": "r²SCAN", "program": "dft", "energy_above_hull_meV_per_atom": 33, "band_gap_eV": 1.16, "magnetic_order": "none"}, "notes_on_the_results": {"notes": ["The gap with spin–orbit coupling is HSE06's, less the 0.02 eV that the coupling takes from the gap in r²SCAN on this structure."]}, "run_times": {"this_property": ["HSE06 single point with band energies (5 atoms, 147 k-points, bands at 4 k-points): 13 s on 16 vCPUs (AMD EPYC).", "r²SCAN+SOC single point with band energies (5 atoms, 100 k-points, with a search for the band edges over many further k-points): 9 s on 16 vCPUs (AMD EPYC).", "Together these used 5.9 vCPU-minutes.", "Of these, the runs added for a study of the band edges with spin–orbit coupling (methods run: r²SCAN+SOC) used 2.4 vCPU-minutes.", "A calculation may also rest on runs that weren't added for it."]}}